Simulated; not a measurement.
{"formula": "Pd8Au", "space_group": "I4/mmm", "property": "Mössbauer parameters", "of": {"nucleus": "197Au"}, "method": {"name": "r²SCAN", "program": "dft", "known_error": "Those of linear gold(I) were 11 to 38% too small, and those of square-planar gold(III) up to 1.9 mm/s off, most of all where the measured one is near zero. These runs use the DFT code's usual PAW data, as the ground state did."}, "notes": ["The hyperfine field rests on the calculated magnetic order, leaves out its orbital and dipolar parts, which can be as large, and isn't given as a value. It has hardly been tested at this nucleus, and may be several times off.", "Spin–orbit coupling is left out, which can move the gradients at and beside Au. In our tests it moved some heavy elements' by next to nothing, and Bi's in Bi₂Se₃ by over half.", "The gradients are those of the magnetic state, whose order, uneven filling of the orbitals or slight distortion can give a site a gradient or an asymmetry that the structure's symmetry forbids."], "caution": "The crystal's structure or ground state is in some doubt; see the notes after the results.", "values": {"sites": {"Au": {"isomer_shift_mm_per_s": null, "quadrupole_splitting_mm_per_s": 0.03, "Vzz_1e21_V_per_m2": 0.29, "asymmetry": 0, "Vzz_axis": "along c", "contact_hyperfine_field_T": null}}}, "structure": {"cell": {"a": 8.348, "c": 3.935}, "sites": [["Pd", "8h", 0.3318, 0.3318, 0], ["Pd", "8i", 0.3349, 0, 0], ["Au", "2a", 0, 0, 0]], "relaxed_in": "r²SCAN", "starting_structure": "a calculated one from the Alexandria database"}, "ground_state": {"method": "r²SCAN", "program": "dft", "energy_above_hull_meV_per_atom": 7, "magnetic_order": "ferromagnetic"}, "notes_on_the_results": {"notes": ["The parameters are for atoms at rest. Velocities are for the γ ray of 77.3 keV. The splitting has the sign of eQVzz, for the ground level's tabulated quadrupole moment Q of +547 mb (Stone, IAEA, INDC(NDS)-0833, 2021).", "At Au the isomer shift comes out as +1.26 mm/s.", "At Au the calculation gives a contact hyperfine field of −20.0 T, counted as positive along the crystal's net spin moment.", "By Löwdin's projections in the DFT code, Au's d orbitals hold 9.69 electrons, and dxy + dx²−y² − (dxz + dyz)/2 − dz² is 0.00, with z along the axis of Vzz. These counts move charge from anions to cations, so they compare only between sites with like neighbours, and to about 0.03 electron. A positive imbalance makes Vzz more positive, but uneven p orbitals, which aren't counted, often outweigh it.", "The isomer shift is against a source in Pt, from the density at the nucleus by a straight line that is fitted to the measured shifts of 12 sites. It misses those by nearly a fifth of their range, so the shift isn't given as a value.", "The remaining notes are on the crystal's structure and ground state.", "DFT often gives a metal weak moments that the real one lacks, so this one's may not be real."]}, "run_times": {"this_property": ["r²SCAN single point with electric field gradients, 3 runs (9 atoms, 3,000 k-points, spin-polarised): 45 to 89 s each on 16 vCPUs (Intel Xeon), summing to 3.3 min.", "r²SCAN search for the lowest filling of the orbitals with electric field gradients (9 atoms, 3,000 k-points, spin-polarised): 2.6 min on 16 vCPUs (Intel Xeon).", "r²SCAN single point with electric field gradients on a coarser k-mesh as a check, 3 runs (9 atoms, 1,440 k-points, spin-polarised): 93 s to 3.6 min each on 4 vCPUs (Intel Xeon), summing to 6.8 min.", "r²SCAN search for the lowest filling of the orbitals with electric field gradients on a coarser k-mesh as a check (9 atoms, 1,440 k-points, spin-polarised): 5.8 min on 4 vCPUs (Intel Xeon).", "r²SCAN single point (9 atoms, 648 k-points, spin-polarised): 97 s on 4 vCPUs (AMD EPYC).", "Together these used 2.5 vCPU-hours."]}}